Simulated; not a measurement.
{"material": "amorphous ZrO₂", "defect": "As in place of Zr", "method": "These results are calculated by density functional theory, in the hybrid HSE06 unless a key names another functional. The film is modelled by 6 periodic cells, with no surface, which were chosen from 12 for a low energy and a wide gap. First the learned potential PET-MAD-S 1.6 quenched them from the melt at about 70 K/ps, with springs to keep hot anions from pairing. r²SCAN then aged each by keeping whichever of over 100 local disturbances lowered it, and r²SCAN+rVV10 relaxed it to zero stress. Plain r²SCAN then relaxed its atoms once more. Each site is a random Zr atom of a cell. The film only relaxes about the defect, and isn't melted or annealed with it, so an impurity that was there during growth may be bonded otherwise. Our plane-wave PAW DFT code relaxed each charge at fixed volume and spin, first in r²SCAN (500 eV) from distorted starts and from the neighbouring charges' structures, and then in HSE06 (450 eV) from the best of those, at Γ. Spin–orbit coupling and zero-point motion are left out. Charged cells have Kumagai and Oba's correction, and vertical levels that of Gake et al., both in our own code, with the film's dielectric constants from perturbation theory in r²SCAN, at Γ in one to three of its cells.", "known_error": "In our tests, mostly on vacancies, H and main-group guests in oxides and nitrides, a site's thermodynamic level in HSE06 moved by 0.05 eV in VASP at the same structures (root mean square), by 0.2 in a cell four times as large, and by 0.2 with 60% more starts, which moved a mean of six sites by 0.1. Most hardly moved, and a few by 1 eV or more. Those starts moved HSE06's vertical levels by 0.4 eV, and formation energies in both HSE06 and r²SCAN by 0.2, apart from two sites in Si₃N₄. Where we compared them, HSE06's gaps of such cells lay from about 1.5 eV under measured ones (SiO₂ and AlN) to about 1 over (Nb₂O₅), so whether a level near an edge is in a real film's gap isn't settled.", "check_against_measurements": "In HSE06, eleven vertical levels in amorphous oxides were 0.9 eV from measured absorption, photoemission and detrapping energies (root mean square), which misses our bar of 0.6, though an absorption also has the attraction that these leave out. The error in a change was 1.2 eV, against 2.1 for predicting none. HSE06's thermodynamic levels in two silicate glasses failed against redox potentials in melts: under 80% of pairs were in order, and changes were worse than predicting none. A melt compensates each charge and these cells don't, and the errors follow the defect's charge, by about 1 eV for each unit.", "definitions": "A level is the Fermi level at which two relaxed charges are equal in energy, whatever barrier lies between them. A vertical level keeps the atoms of its first charge, and has no attraction between electron and hole. Each method's edges are its own highest filled and lowest empty levels of the same cell with nothing added. They can be tail states, and they and the film's own traps can lie on the miscoordinated atoms that a fast quench leaves. U is the level at which a charge gains an electron less that at which it loses one. It is given only at sites where every carrier is on or beside the defect, and the spin on the As changes in both steps with no bond between anions made or broken, so its mean needn't be the difference of the mean levels. A carrier counts as spread if under about half of it lies in a sphere of 15 atoms' volume. So small a cell can't hold a shallow, hydrogen-like state. A state with no unpaired electron is spin-restricted. Each method has its own state of each charge, which is the lowest that it found, except that one with a spread carrier has to be 0.7 eV lower to count, and one with a carrier trapped elsewhere 0.5 eV. Charges that weren't tried can be lower, as the film itself can trap further carriers. A bond is any contact within 0.45 Å of the covalent radii's sum that no third atom bridges at over 80°. Formation energies have the Fermi level at the method's own valence edge, and exchange atoms with black As and ω-Zr. They leave out what the glass itself gained, where undoing the defect shows a gain. If the As held all the change, its formal valence would be the charge plus 4. An atom's spin or share is that in its Voronoi cell.", "charges_tried": ["+1", "0", "−1"], "site": "1 of 6", "place_angstrom": [0.68, 5.1, 1.08], "bonds_of_the_Zr_that_was_there_in_r2scan": "O at 2.05, O at 2.07, O at 2.08, O at 2.10, O at 2.13, O at 2.17 Å", "the_host_cells_atoms_by_number_of_bonds_in_r2scan": {"O": {"2": 1, "3": 48, "4": 23}, "Zr": {"5": 1, "6": 12, "7": 23}}, "structure_before_relaxing_made_from_the_r2scan_host": {"lattice_angstrom": [[10.781, -0.243, 0.271], [-0.239, 11.402, 0.036], [0.272, 0.034, 10.858]], "positions_angstrom": {"O1": [11.08, 0.84, 10.55], "O2": [0.97, 1.37, 7.25], "O3": [10.12, 6.13, 8.56], "O4": [5.57, 4.63, 1.1], "O5": [1.54, 9.35, 1.35], "O6": [9.0, 8.12, 9.72], "O7": [5.75, 11.24, 7.45], "O8": [2.54, 5.81, 5.42], "O9": [9.94, 6.13, 0.72], "O10": [10.01, 3.56, 1.99], "O11": [0.52, 10.02, 9.43], "O12": [8.1, 4.27, 5.64], "O13": [11.04, 8.69, 3.85], "O14": [5.45, 4.95, 3.89], "O15": [10.36, 9.97, 7.36], "O16": [4.99, 7.62, 0.93], "O17": [-0.52, 7.84, 6.15], "O18": [5.62, 1.86, 1.36], "O19": [8.41, 4.07, 10.84], "O20": [6.07, 11.73, 3.92], "O21": [2.15, 5.17, 8.2], "O22": [10.06, 2.67, 4.63], "O23": [7.68, 6.67, 6.72], "O24": [0.89, 3.88, 10.21], "O25": [4.41, 1.62, 6.08], "O26": [2.54, 5.73, 0.32], "O27": [3.29, 10.88, 4.7], "O28": [9.12, -0.2, 4.6], "O29": [1.23, 0.35, 2.14], "O30": [2.76, -0.11, 10.47], "O31": [3.28, 3.02, 0.6], "O32": [5.83, 7.79, 3.59], "O33": [5.27, 1.02, 9.83], "O34": [-0.43, 5.56, 4.37], "O35": [0.93, 6.89, 2.11], "O36": [8.14, 5.87, 2.97], "O37": [4.39, 6.22, 8.71], "O38": [1.71, 8.08, 8.19], "O39": [9.53, 9.22, 1.45], "O40": [6.79, 6.54, 9.44], "O41": [3.18, 8.34, 5.77], "O42": [7.19, 1.91, 5.92], "O43": [7.02, 2.24, 8.62], "O44": [8.09, 4.61, 8.17], "O45": [1.83, 4.36, 2.76], "O46": [7.95, 9.43, 6.35], "O47": [5.34, 3.95, 9.29], "O48": [3.11, 2.7, 8.68], "O49": [8.62, 0.52, 7.54], "O50": [9.14, 12.41, 2.06], "O51": [3.34, 8.42, 10.37], "O52": [5.46, 3.86, 6.73], "O53": [7.6, 7.27, 0.99], "O54": [1.35, 13.51, 4.16], "O55": [4.26, 8.84, 8.1], "O56": [7.71, 1.47, 0.09], "O57": [8.6, 8.17, 4.15], "O58": [2.2, 3.26, 6.22], "O59": [4.01, -0.4, 2.04], "O60": [6.9, -1.09, 1.78], "O61": [2.76, 11.06, 7.49], "O62": [4.19, 2.66, 3.62], "O63": [8.66, 10.75, 9.94], "O64": [9.89, 2.33, 8.91], "O65": [3.8, 6.16, 2.57], "O66": [6.35, 9.64, 9.93], "O67": [5.17, 6.74, 6.21], "O68": [7.3, 2.79, 3.3], "O69": [0.91, -0.24, 4.74], "O70": [3.38, 8.62, 3.16], "O71": [10.54, 3.9, 6.92], "O72": [5.75, 9.67, 5.21], "Zr73": [6.19, 6.28, 2.16], "Zr74": [4.95, 2.17, 7.93], "Zr75": [7.76, 9.18, 0.33], "Zr76": [7.16, 0.15, 9.12], "Zr77": [3.02, 6.83, 7.28], "Zr78": [8.75, 6.02, 10.06], "Zr79": [9.77, 7.43, 2.54], "Zr80": [0.27, 10.77, 0.55], "Zr81": [10.62, 0.96, 3.77], "Zr82": [2.57, 9.82, 9.11], "Zr83": [2.13, -1.22, 3.24], "Zr84": [5.73, 3.05, 4.8], "Zr85": [5.13, 9.99, 3.16], "Zr86": [10.4, 0.12, 8.64], "Zr87": [6.22, 5.5, 7.68], "Zr88": [3.86, 4.08, 2.33], "Zr89": [1.07, 3.33, 8.03], "Zr90": [9.64, 2.4, 0.26], "Zr91": [5.27, 7.92, 9.79], "Zr92": [7.38, -0.11, 5.74], "Zr93": [3.96, 6.89, 4.46], "Zr94": [7.01, 7.96, 5.35], "Zr95": [8.51, 2.8, 7.26], "Zr96": [2.76, 7.63, 1.37], "Zr97": [10.51, 8.19, 8.39], "Zr98": [3.4, 4.5, 9.7], "Zr99": [1.14, 4.1, 4.72], "Zr100": [4.07, 1.07, 11.47], "Zr101": [4.12, 10.05, 6.43], "Zr102": [8.82, 4.11, 3.72], "Zr103": [6.63, 3.13, 10.69], "Zr104": [2.4, 1.22, 5.74], "Zr105": [7.3, 1.0, 2.21], "Zr106": [9.49, 5.68, 6.56], "Zr107": [9.9, 9.42, 5.4], "As108": [0.68, 5.1, 1.08]}}, "gap_in_hse06_ev": 5.28, "gap_in_r2scan_ev": 4.11, "levels": [{"charges": "+1/0", "above_valence_edge_in_hse06_ev": 3.64, "below_conduction_edge_in_hse06_ev": 1.64, "above_valence_edge_in_r2scan_ev": 2.75}, {"charges": "0/−1", "above_valence_edge_in_hse06_ev": 2.08, "below_conduction_edge_in_hse06_ev": 3.2, "above_valence_edge_in_r2scan_ev": 1.48}, {"charges": "+1/−1", "above_valence_edge_in_hse06_ev": 2.86, "below_conduction_edge_in_hse06_ev": 2.42, "above_valence_edge_in_r2scan_ev": 2.12}], "vertical_levels": [{"from_charge": "0", "to_charge": "+1", "above_valence_edge_in_hse06_ev": 1.21, "below_conduction_edge_in_hse06_ev": 4.07}, {"from_charge": "0", "to_charge": "−1", "above_valence_edge_in_hse06_ev": 3.65, "below_conduction_edge_in_hse06_ev": 1.63}, {"from_charge": "−1", "to_charge": "0", "above_valence_edge_in_hse06_ev": 0.35, "below_conduction_edge_in_hse06_ev": 4.93}], "u_by_charge_in_hse06_ev": {"0": -1.56}, "states_in_hse06": [{"charge": "+1", "unpaired_electrons": 0, "lowest_of_the_charges_tried_at_fermi_levels": "below 2.86 eV", "formation_energy_in_r2scan_ev": 5.64, "correction_included_in_hse06_ev": 0.01, "bonds_of_the_added_As": "O at 1.66, O at 1.73, O at 1.75, O at 1.86, O at 1.86 Å", "other_minima": [{"uncorrected_energy_over_this_in_hse06_ev": 0.07, "unpaired_electrons": 0}], "unpaired_electrons_tried_in_either_method": [0], "starts": {"HSE06": 2, "r²SCAN": 8}, "largest_force_ev_per_angstrom": 0.037, "relaxed_positions_of_atoms_that_moved_over_0.15_angstrom": {"O3": [10.1, 6.15, 8.36], "O4": [5.78, 4.65, 1.12], "O5": [1.41, 9.23, 1.35], "O8": [2.46, 5.88, 5.62], "O9": [10.27, 6.07, -0.02], "O10": [10.33, 3.92, 1.85], "O16": [5.78, 7.97, 0.81], "O22": [10.21, 2.77, 4.48], "O26": [2.16, 5.56, 0.39], "O35": [0.56, 6.61, 1.88], "O36": [8.16, 5.91, 3.12], "O45": [2.51, 4.88, 3.34], "O50": [9.16, 12.75, 2.14], "O51": [3.45, 8.27, 10.57], "O53": [8.05, 7.15, 1.09], "O57": [8.49, 8.29, 4.14], "O62": [4.4, 2.65, 3.57], "O65": [4.1, 6.34, 2.13], "O66": [6.36, 9.64, 9.75], "O70": [3.16, 8.43, 3.15], "Zr73": [6.31, 6.39, 2.1], "Zr75": [7.65, 9.05, 0.28], "Zr78": [8.73, 5.95, 9.82], "Zr79": [9.59, 7.53, 2.61], "Zr88": [4.06, 4.11, 2.32], "Zr93": [3.85, 6.64, 4.33], "Zr96": [2.46, 7.49, 1.44], "As108": [0.44, 5.27, 0.59]}}, {"charge": "0", "unpaired_electrons": 1, "carriers": "on or beside the defect", "formation_energy_in_r2scan_ev": 8.38, "bonds_of_the_added_As": "O at 1.75, O at 1.77, O at 1.82, O at 2.13 Å", "atoms_with_most_spin": [{"atom": "As108", "spin": 0.34}, {"atom": "O24", "spin": 0.18, "from_the_added_atom_angstrom": 2.1, "bonds": "As at 2.13, Zr at 2.17, Zr at 2.20, Zr at 2.61 Å"}, {"atom": "O35", "spin": 0.12, "from_the_added_atom_angstrom": 1.8, "bonds": "As at 1.82, Zr at 2.16, Zr at 2.25 Å"}, {"atom": "O26", "spin": 0.12, "from_the_added_atom_angstrom": 2.4, "bonds": "Zr at 1.99, Zr at 2.13, Zr at 2.46 Å"}], "other_minima": [{"uncorrected_energy_over_this_in_hse06_ev": 0.12, "unpaired_electrons": 1}], "unpaired_electrons_tried_in_either_method": [1], "starts": {"HSE06": 3, "r²SCAN": 17}, "largest_force_ev_per_angstrom": 0.014, "relaxed_positions_of_atoms_that_moved_over_0.15_angstrom": {"O4": [5.67, 4.62, 1.21], "O5": [1.51, 9.18, 1.39], "O7": [5.87, 11.08, 7.44], "O9": [10.0, 6.23, 0.48], "O10": [10.2, 3.89, 1.84], "O14": [6.01, 5.42, 4.12], "O22": [10.24, 2.75, 4.45], "O25": [4.28, 1.22, 6.39], "O26": [2.8, 5.58, 0.47], "O32": [5.87, 7.96, 3.51], "O34": [-0.32, 5.56, 4.49], "O35": [0.85, 6.63, 2.0], "O36": [8.43, 5.95, 2.88], "O45": [1.94, 4.32, 2.92], "O50": [9.2, 12.67, 2.14], "O54": [1.47, 13.4, 4.19], "O61": [2.5, 10.79, 7.4], "O62": [4.47, 3.12, 3.73], "O65": [3.97, 6.09, 2.68], "O68": [7.46, 2.93, 3.23], "Zr84": [6.09, 3.47, 4.75], "Zr88": [3.72, 4.08, 2.18], "Zr102": [9.04, 4.2, 3.67], "Zr104": [2.34, 1.11, 5.83], "As108": [0.43, 5.35, 0.78]}}, {"charge": "−1", "unpaired_electrons": 0, "carriers": "on or beside the defect", "lowest_of_the_charges_tried_at_fermi_levels": "above 2.86 eV", "formation_energy_in_r2scan_ev": 9.87, "correction_included_in_hse06_ev": 0.1, "bonds_of_the_added_As": "O at 1.78, O at 1.79, O at 1.80, Zr at 3.03 Å", "other_minima": [{"uncorrected_energy_over_this_in_hse06_ev": 0.47, "unpaired_electrons": 0}], "unpaired_electrons_tried_in_either_method": [0, 2], "starts": {"HSE06": 3, "r²SCAN": 30}, "largest_force_ev_per_angstrom": 0.017, "relaxed_positions_of_atoms_that_moved_over_0.15_angstrom": {"O1": [10.83, 0.83, 10.6], "O4": [5.67, 4.55, 1.24], "O5": [1.24, 9.17, 1.39], "O7": [5.82, 10.97, 7.27], "O9": [10.12, 6.39, 0.7], "O10": [10.16, 4.06, 1.95], "O13": [11.38, 8.62, 4.02], "O14": [5.02, 4.73, 4.15], "O16": [5.17, 7.84, 0.85], "O17": [-0.32, 7.85, 6.19], "O18": [5.6, 1.85, 1.16], "O19": [8.49, 4.25, 10.85], "O21": [2.08, 5.12, 8.34], "O22": [10.1, 2.78, 4.47], "O23": [7.87, 6.76, 6.59], "O24": [0.89, 3.63, 10.07], "O26": [3.27, 6.21, -0.2], "O30": [2.61, -0.04, 10.51], "O31": [3.1, 2.95, 0.77], "O32": [5.87, 7.92, 3.35], "O33": [5.05, 0.76, 9.63], "O35": [1.15, 6.7, 2.1], "O36": [7.65, 5.92, 3.42], "O37": [4.51, 6.38, 8.11], "O38": [1.69, 8.15, 8.34], "O39": [9.43, 9.37, 1.32], "O41": [3.36, 8.13, 5.82], "O43": [6.88, 2.21, 8.71], "O45": [2.14, 4.39, 3.1], "O46": [8.05, 9.32, 6.06], "O47": [5.05, 3.89, 9.55], "O48": [2.97, 2.64, 8.77], "O50": [9.16, 12.75, 2.17], "O51": [3.45, 8.86, 10.54], "O52": [5.58, 3.86, 6.83], "O53": [7.64, 7.13, 0.86], "O56": [7.8, 1.73, 0.21], "O57": [8.94, 8.24, 3.89], "O60": [6.88, -0.97, 1.66], "O61": [2.77, 10.97, 7.33], "O62": [4.36, 2.35, 3.55], "O63": [8.42, 10.79, 9.95], "O65": [3.99, 6.19, 2.44], "O66": [6.29, 9.48, 9.75], "O67": [5.59, 6.7, 5.72], "O72": [5.83, 9.58, 5.08], "Zr73": [6.18, 6.36, 2.02], "Zr74": [4.81, 2.36, 8.09], "Zr75": [7.52, 9.12, 0.26], "Zr76": [6.94, 0.0, 8.98], "Zr77": [2.74, 6.74, 7.32], "Zr78": [8.65, 6.11, 9.96], "Zr79": [10.32, 7.86, 2.41], "Zr84": [5.69, 2.89, 4.89], "Zr86": [10.2, 0.15, 8.68], "Zr87": [6.32, 5.65, 7.4], "Zr88": [3.95, 3.93, 2.49], "Zr90": [9.68, 2.57, 0.3], "Zr91": [5.03, 7.76, 9.68], "Zr92": [7.45, -0.21, 5.65], "Zr93": [3.99, 6.67, 4.45], "Zr94": [7.21, 7.82, 4.94], "Zr95": [8.37, 2.81, 7.32], "Zr96": [2.95, 7.67, 1.32], "Zr98": [3.02, 4.37, 10.04], "Zr101": [4.21, 9.89, 6.37], "Zr102": [8.78, 4.26, 3.79], "Zr103": [6.69, 3.28, 10.69], "As108": [0.56, 5.45, 0.96]}}]}